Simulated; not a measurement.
{"formula": "AgZn2WO6", "space_group": "P1", "property": "magnetic ordering temperature, exchange couplings and magnons", "method": {"name": "r²SCAN fit to collinear orders' energies, with a classical Monte Carlo", "program": "The DFT code and UppASD 6.0.2", "known_error": "Our tests had too few crystals with such spins to give its error."}, "notes": ["These values belong to the calculated collinear order, which may well not be the real one, and another order would have others.", "The couplings are from the energies of collinear orders, with the relaxed crystal held. 36 runs were made, in cells of up to 40 atoms. The k-meshes have 40 to 90 points.", "The model leaves out anisotropy, which can hold a collinear order against a small gain.", "The Curie–Weiss temperature is much rougher than an ordering temperature, and can have the wrong sign where couplings compete.", "A coupling's neighbours are the number of such pairs that an atom of its first site has, on average.", "With the same couplings, quantum spins S would have mean-field and Curie–Weiss temperatures (S + 1)/S times as large as these classical ones.", "The values leave out spin–orbit coupling.", "The remaining notes are on the crystal's structure and ground state.", "r²SCAN can choose the wrong magnetic order, or give one to a crystal that really has none."], "caution": "Some of these results are doubtful; see the notes after them.", "structure": {"cell": {"a": 5.056, "b": 5.479, "c": 5.577, "alpha": 115.8, "beta": 115.7, "gamma": 89.36}, "sites": [["Ag", "1a", 0, 0, 0], ["Zn", "1a", 0.1709, 0.6865, 0.4522], ["Zn", "1a", 0.783, 0.1769, 0.4634], ["W", "1a", 0.4874, 0.4973, 0.9928], ["O", "1a", 0.1687, 0.2158, 0.8346], ["O", "1a", 0.2528, 0.7138, 0.8367], ["O", "1a", 0.4952, 0.6955, 0.369], ["O", "1a", 0.5648, 0.3355, 0.6704], ["O", "1a", 0.8174, 0.3347, 0.2106], ["O", "1a", 0.8599, 0.8263, 0.2116]], "relaxed_in": "r²SCAN", "starting_structure": "a calculated one from the Materials Project"}, "values": {"neel_temperature_K": null, "mean_field_temperature_K": null, "curie_weiss_temperature_K": -4.0, "model_keeps_the_order": false, "magnon_bandwidth_meV": null, "mean_spins_with_what_they_induce_μB": {"Ag": 1.0}, "chief_couplings": [{"pair": "Ag–Ag", "distance_Å": 5.06, "neighbours": 2, "spins": "opposed", "J_meV": 0.33}, {"pair": "Ag–Ag", "distance_Å": 5.48, "neighbours": 2, "spins": "parallel", "J_meV": 0.14}, {"pair": "Ag–Ag", "distance_Å": 6.02, "neighbours": 2, "spins": "opposed", "J_meV": -0.2}, {"pair": "Ag–Ag", "distance_Å": 7.41, "neighbours": 2, "spins": "opposed", "J_meV": 0.54}, {"pair": "Ag–Ag", "distance_Å": 7.5, "neighbours": 2, "spins": "opposed", "J_meV": -1.15}, {"pair": "Ag–Ag", "distance_Å": 9.01, "neighbours": 2, "spins": "opposed", "J_meV": -0.17}]}, "ground_state": {"method": "r²SCAN", "program": "dft", "energy_above_hull_meV_per_atom": 92, "magnetic_order": "antiferromagnetic"}, "notes_on_the_results": {"notes": ["Some of its fitted couplings may be false, so none of these values can be relied on.", "They are fitted to E = −Σ J e·e over pairs of unit vectors, so a positive J favours parallel spins. There are 14 couplings, out to 9.4 Å, which take in those of longer bonds. Of the couplings, 8 are too small to tell from none, and taken as none. The fit misses the energies by 0.16 meV per spin, where those energies span 3.8 meV per spin. So large a misfit could hide weak couplings that matter, so the results are rough. Divalent silver is like divalent copper, for which KCuF₃ came out over four times too warm, and it has hardly been tested here. One of the orders lies 1.2 meV per spin below the calculated order.", "All of one atom's couplings add up to: Ag +1.60 meV. In such a sum each counts as positive where it favours this order. In the model, parallel spins lie 1.3 meV per spin above this order, with the structure held.", "Cooled in UppASD, the model ends in a spiral or canted state, 1.2 meV per spin below this order. That gain is 59.0% of the cooled state's energy. In that state the Ag–Ag pairs at 5.06 Å that are opposed in this order have a mean cosine of 0.00, and the Ag–Ag pairs at 7.41 Å that are opposed in this order have a mean cosine of +1.00.", "In a classical Monte Carlo (UppASD) the cooled state orders at 9.7 K, against 15 K in mean field. Since that state isn't the collinear order that was calculated, neither of its temperatures is given as a value.", "The fit has strong couplings of opposite signs at about 7.4 Å. They may stand in for a longer bond that it lacks, in which case its ordering temperature and magnons may be far off.", "The remaining notes are on the crystal's structure and ground state.", "Without a U, the gap in r²SCAN of a compound with moments on an open d shell can be several times too narrow."]}, "run_times": {"this_property": ["r²SCAN single point, 36 runs (spin-polarised): from 19 s (20 atoms, 80 k-points) to 74 s (40 atoms, 50 k-points) on 16 vCPUs, summing to 25 min.", "UppASD, classical Heisenberg Monte Carlo temperature scan with the model's ground state (2 spins and 12 couplings per cell, supercells of some thousands of spins): 23 s on 16 vCPUs (AMD EPYC).", "Together these used 6.6 vCPU-hours."]}}